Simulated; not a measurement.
{"formula": "Fe2(SeO3)3", "space_group": "P6_3/m", "property": "relaxed structure and ground state", "method": {"name": "r²SCAN", "program": "VASP 6.6.1", "in_general": "The crystal is relaxed with density functional theory in VASP, a plane-wave PAW code, using r²SCAN, a meta-GGA functional, with spin. DFT starts from a learned potential's guess (PET-MAD or PET-OMat) where that lies near the starting structure, and from the starting structure too where the guess goes far. A few collinear magnetic orders are tried wherever a moment survives, and the relaxation keeps the starting symmetry unless such an order lowers it. All this is at 0 K, for perfectly ordered crystals, without zero-point energy, spin–orbit coupling, a Hubbard U or long-range dispersion forces. VASP gives the energies, forces and stresses, and our own optimiser moves the atoms and the cell, with the stress corrected for the finite cutoff."}, "structure": {"cell": {"a": 7.925, "c": 7.36}, "sites": [["Fe", "4f", "1/3", "2/3", 0.0465], ["Se", "6h", 0.3052, 0.0331, 0.25], ["O", "6h", 0.12, 0.522, 0.25], ["O", "12i", 0.1799, 0.7609, 0.5703]], "relaxed_in": "r²SCAN", "starting_structure": "a measured one from the Crystallography Open Database", "before_relaxation": {"space_group": "P6_3/m", "cell": {"a": 7.872, "c": 7.326}, "sites": [["Fe", "4f", "1/3", "2/3", 0.0461], ["Se", "6h", 0.3037, 0.0338, 0.25], ["O", "6h", 0.1197, 0.5204, 0.25], ["O", "12i", 0.1794, 0.7627, 0.5707]]}}, "values": {"volume_Å3_per_atom": 14.3, "density_g_per_cm3": 4.09, "formation_energy_eV_per_atom": -1.11, "cohesive_energy_eV_per_atom": 4.12, "band_gap_eV": 2.0, "least_direct_gap_eV": 2.03, "magnetic_order": "antiferromagnetic", "net_spin_moment_μB_per_formula_unit": 0.0, "largest_atomic_spin_moment_μB": 3.84}, "measured": ["Measured at an unlisted temperature: a = 7.872 Å and c = 7.326 Å (Kovrugin et al., The Journal of Physical Chemistry C, 2016; COD 1542288). The relaxed volume is 1.8% larger. In the measured cell, the relaxed fractional coordinates put every atom within 0.02 Å of its measured place."], "notes_on_the_results": {"notes": ["Relaxed Fe₂(SeO₃)₃: space group P6_3/m, 28 atoms in the primitive cell, 14.30 Å³ per atom, 4.09 g/cm³", "Neighbours: Fe has 6 O (3 at 1.92 and 3 at 2.12 Å) [FeO₆ octahedron, uneven bonds, angles 75 to 101°]. Se has 3 O (2 at 1.69 and 1 at 1.73 Å) [SeO₃ trigonal pyramid]. O1 has 1 Se at 1.73 Å and 2 Fe at 2.12 Å. O2 has 1 Se at 1.69 Å and 1 Fe at 1.92 Å (Se–O–Fe 144°). The shortest Fe–Fe distance is 3.00 Å.", "Formation energy: −1.110 eV per atom, from ferromagnetic bcc Fe (space group Im-3m), trigonal Se (space group P3_121) and O₂ molecules.", "Cohesive energy: 4.12 eV per atom, from free atoms. The elements' own are Fe 4.66, Se 2.53, O 2.81. These all leave out spin–orbit coupling, which usually lowers a free atom's energy more than a bound one's, and so would probably lower the crystal's cohesive energy by up to about 0.03 eV per atom.", "Magnetism: antiferromagnetic, with no net moment. Spins are opposed in all of the Fe–Fe pairs at 3.00 Å. The spins form alternating (111) layers, 1.7 Å apart. The moments within atomic spheres, whose radii are about 0.4 of each atom's shortest bond and so grow with it, are Fe ±3.84, O2 ±0.09 μB.", "This is the lowest state found from ten collinear starts. On the structure relaxed from parallel spins, rougher runs with fewer k-points give the states these energies in meV per Fe, by the share of Fe–Fe pairs that are opposed: this order (all at 2.98 Å and none at 4.63 Å), −39; all at 2.98 Å and 1/3 at 4.63 Å, −36; all at 2.98 Å and 2/3 at 4.63 Å, −32; all at 2.98 Å and all at 4.63 Å, −29; parallel, 0. With each relaxed and with the full k-points, this state lies 40 meV per Fe below parallel spins. The list leaves out further states, from −22 up.", "Band gap (r²SCAN): 2.00 eV, indirect, from a point near k = (0.2, 0.11, 0.17) to Γ. At their nearest, the two edges' k-points lie 0.28 Å⁻¹ apart. The least direct gap is 2.03 eV, at a point near k = (0.16, 0.07, 0.11). Here k is in the reciprocal axes of the conventional cell."]}, "run_times": {"this_calculation": ["The learned potential PET-OMat, first guess at the structure, which DFT may not use (28 atoms): 10 s on 4 vCPUs (AMD EPYC).", "VASP, r²SCAN single point, 5 runs (28 atoms, 3×3×3 k-mesh, light settings): from 4.6 min to 11 min (spin-polarised) on 4 vCPUs (Intel Xeon), summing to 45 min.", "VASP, r²SCAN single point, 9 runs (spin-polarised): from 5.8 min (28 atoms, 3×3×3 k-mesh, light settings) to 55 min (56 atoms, 24 k-points, light settings) on 16 vCPUs, summing to 4.0 h.", "The learned potential PET-OMat, finite-difference Hessian to precondition DFT's relaxation, 2 runs (28 atoms): 11 to 15 s each on 4 vCPUs.", "VASP, r²SCAN relaxation, 2 runs (28 atoms, 3×3×3 k-mesh, spin-polarised): 14 min (4 steps) and 15 min (3 steps) on 16 vCPUs (Intel Xeon).", "VASP, r²SCAN single point with band energies (28 atoms, 4×4×4 k-mesh, bands at 146 k-points, spin-polarised): 2.3 h on 16 vCPUs (AMD EPYC).", "Together these used 112 vCPU-hours."]}}